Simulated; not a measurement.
{"formula": "Ba4As2O", "space_group": "I4/mmm", "property": "refractive index and optical absorption", "method": {"name": "r²SCAN+rVV10 by independent particles, moved to HSE06's gap, without excitons, local fields, phonons or spin–orbit coupling", "program": "dft", "known_error": "In our tests on 54 crystals with direct gaps over 1.2 eV, it missed the refractive index measured below the gap by 3% on average, while Abbe numbers were about a quarter too high, and absorption near the edge was often only half the measured."}, "notes": ["The onsets share the error of HSE06's gap. In our tests on 150 semiconductors to which it gave 1 to 4 eV, HSE06 missed the measured gap by 0.3 eV on average, and was up to about 1 eV too narrow in ionic ones.", "Coordinates of k are in the reciprocal axes of the conventional cell."], "caution": "Some of these results are doubtful; see the notes after them.", "values": {"refractive_index_at_long_wavelengths": 2.75, "electronic_permittivity": 7.57, "refractive_index_at_589_nm": 3.18, "refractive_index_at_589_nm_by_polarisation": {"across c": 3.14, "along c": 3.28}, "birefringence_at_long_wavelengths": 0.087, "birefringence_at_589_nm": 0.14, "abbe_number": null, "onset_of_direct_absorption_at_1_per_μm_eV": 1.26, "onset_above_band_gap_eV": 0.03, "onset_of_direct_absorption_at_10_per_μm_eV": 2.37, "direct_absorption_at_589_nm_per_μm": 7.7, "efficiency_of_an_ideal_solar_cell_0.5_μm_thick_by_direct_absorption_percent": 31.4}, "structure": {"cell": {"a": 5.134, "c": 17.242}, "sites": [["Ba", "4c", 0, 0.5, 0], ["Ba", "4e", 0, 0, 0.175], ["As", "4e", 0, 0, 0.364], ["O", "2a", 0, 0, 0]], "relaxed_in": "r²SCAN+rVV10", "starting_structure": "a calculated one from the Materials Project"}, "ground_state": {"method": "r²SCAN+rVV10", "program": "dft", "energy_above_hull_meV_per_atom": 0, "magnetic_order": "none"}, "notes_on_the_results": {"notes": ["Every transition is moved up by 0.30 eV, which makes the least direct gap 1.24 eV, as in HSE06. That is also its band gap.", "The transition across r²SCAN+rVV10's least direct gap, at the zone-boundary point k = (0, 0, 1), is allowed: its Kane energy 2|p|²/m is 2.3 eV, as a mean over polarisations (3.5 across c and 0.00 along c). That is summed over the 2 transitions within about 0.03 eV of the lowest.", "Some polarisation reaches 1 per μm at 1.25 eV, and at 1.82 eV all of them do, a spread of 0.57 eV. By axis, it is first reached at 1.25 eV across c and 1.82 eV along c.", "Up to 8 eV, the mean ε₂, smoothed, has peaks of 8.7 at 2.9 eV, 7.9 at 4.0 eV and 7.5 at 5.2 eV.", "Light of 589 nm lies above the direct gap, so the index there is the real part of a complex one, which we haven't tested and which can change fast with the wavelength. The mean index rises by 0.4867 from 656 to 486 nm, for an Abbe number of 4.5, which doesn't count, since the crystal absorbs at or near those wavelengths.", "Sunlight (AM1.5G) offers 38.2 mA/cm² above the band gap of 1.24 eV, of which a film 500 nm thick on a mirror, with no reflection at its front, absorbs 36.3. With only the radiative loss of a perfect absorber with that gap, a film's efficiency would be 31.4%.", "Spin–orbit coupling, which is left out, narrows the band gap by 0.08 eV, and may move the onsets by as much.", "The remaining notes are on the crystal's structure and ground state.", "At its size, the gap in r²SCAN+rVV10 is typically 20 to 40% too narrow, by our tests, and can be under half the real one."]}, "run_times": {"this_property": ["HSE06 single point with band energies (7 atoms, 64 k-points, bands at 1 k-point): 5.2 min on 16 vCPUs (AMD EPYC).", "r²SCAN+rVV10 single point with independent-particle optics, 2 runs (7 atoms, 147 k-points): 13 s (1 k-point for the optics, 33 empty bands) and 2.7 min (60 empty bands) on 4 vCPUs (AMD EPYC).", "Together these used 95 vCPU-minutes."]}}